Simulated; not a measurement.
{"step": "Ir(cyclo[CH2CHCHCHCHCH])(MeCp)* → Ir(MeCp)* + cyclo[CH2CHCHCHCHCH]*", "abbreviations": {"MeCp": "methylcyclopentadienyl, C6H7"}, "face": "Ir(211)", "about": "Part of a network of reactions for the thermal atomic layer deposition of Ir on itself. The slab was cut from the crystal at rev-vdW-DF2's lattice (a = 3.859 Å), and is 8.5 Å thick, with its lowest 50% of atoms held. It has (111) terraces three atoms wide, between (100) steps. In rev-vdW-DF2's tests of this slab with Cl, CO and an adatom, a finer k-mesh than the energies' moved an energy of adsorption by up to 0.008 eV (0.4%), a wider cell (where the site was the same) by 0.009 eV (0.5%), and more held layers by 0.02 eV (1.2%), where the percentages are of those energies' mean size.", "method": "Plane-wave PAW DFT in our DFT code. rev-vdW-DF2 made the structures and vibrations, from starts that learned potentials proposed, and r²SCAN+rVV10, optB88-vdW and RPBE are single points on those structures. optB88-vdW is close kin to rev-vdW-DF2, so their agreement shows little, and RPBE has no dispersion, so it binds large fragments too weakly. A star marks what is adsorbed. Each fragment is alone in its cell on a clean face, where a film that grows is crowded and rough. Energies are electronic, with no zero-point energy unless they say so. The slab is Ir120, with its lowest 60 atoms held, in a cell of 1.82 nm² by 25 Å, with a dipole correction. Its k-mesh is 2×2 shifted for structures and 2×2 shifted for energies, which are extrapolated from a Gaussian smearing of 0.2 eV. Each energy had a search for lower electronic states. rev-vdW-DF2's also tested for a magnet, and the other methods have spin only where it found one. Wavenumbers are with the slab held still, so by the reduced mass the stretch of a bond to one of its atoms is too low, by up to about half where that atom is much the lighter. Reactants and products are each at their lowest found, and apart, from runs that aren't among those timed here. Atoms count as bonded within 1.22 times the sum of their covalent radii plus 0.1 Å, and hollows of different stacking aren't told apart.", "search": "The learned potential PET-MAD began 32 scans, and refined the lowest, which it also tried at 24 other places. Another learned potential climbed from 32 copies of the lowest tops. DFT tried 2 of the lowest paths, and a lower one may exist. Moves between sites and conformers are taken to be faster than the step. One calculator jumped between all these structures, which is the likely cause of any warning on its trajectory's energy.", "known_errors": ["Against 15 barriers of small molecules on Ru, Rh, Ir and NiAl, derived from measurements (three are those of functionals that match molecular beams, one of them RPBE), the mean absolute error was 0.41 eV (46% of the mean size) in rev-vdW-DF2, 0.50 (55%) in r²SCAN+rVV10, 0.35 (39%) in optB88-vdW and 0.16 (18%) in RPBE. On average rev-vdW-DF2 put the 7 from the gas 0.56 eV (77%) too low, the 5 splittings on the surface 0.29 eV (31%) too low and the 3 recombinations 0.28 eV (22%) too high. In rev-vdW-DF2, 29 differences between them of over 0.2 eV (0.87 on average) were 58% off, and 86% had the right sign. So rev-vdW-DF2 missed our pass mark (0.2 eV and 25%, with differences under 50% off and 85% right in sign). RPBE met it. Trends between faces are barely tested. No measured case had a halogen, a precursor or a large ligand, or was on Mo or a silicide.", "In all 26 whole reactions that were checked against tabulated enthalpies (of metal halides, carbonyls and RuO₄), all four methods put the way from the gaseous precursor to the film too far uphill, by a mean 1.6 to 1.9 eV a molecule (47% to 57% of the mean size). Their spread doesn't show this error, and how it's shared among the steps is unknown.", "A random 162 steps were searched again on PET-MAD alone, about three times as hard and from another seed. In rev-vdW-DF2 its top was over 0.1 eV lower (about 14% of a typical barrier) in 24, and that much higher in 11. Only 10 of the lower ones were converged saddles that lead to the products, and those were at most 0.5 eV lower.", "As a test of the program alone, VASP made r²SCAN+rVV10 single points on the same structures for 1099 steps of smaller fragments without spin. Its barriers differed from our DFT code's by a mean 0.004 eV (0.6% of their mean size), and by at most 0.03."], "outcome": "The top is a saddle that was converged on DFT's forces, with a negative curvature along its mode. DFT relaxations from its two sides gave the structures before and after it. Those could stop at 0.05 eV/Å, so either may be a shelf and no true minimum. The Ir–C distance is already 2.71 Å in the minimum before this saddle, which is past what counts as a bond. ", "top_above_the_reactants_eV": {"r²SCAN+rVV10": -0.07, "RPBE": -0.06}, "reaction_energy_eV": {"rev-vdW-DF2": -0.73, "r²SCAN+rVV10": -0.79, "optB88-vdW": -0.75, "RPBE": -0.98, "range": "0.25 eV, 31% of their mean size (0.06 eV without RPBE)", "signs": "agree"}, "rates": {"about": "By transition-state theory, at kT/h over the highest in free energy of the top and the two sides, with no tunnelling, diffusion or count of equivalent paths. Where two fragments meet, a constant is per site, and is to be multiplied by both coverages. The adsorbate's atoms vibrate harmonically on a rigid slab, with imaginary modes and those under 50 cm⁻¹ raised to that, which understates the entropy of what is loosely bound.", "°C": [200, 300, 400], "forward": {"rev-vdW-DF2_zero_point_change_to_the_top_eV": -0.01, "rev-vdW-DF2_prefactor_over_the_top_at_300_°C_per_s": "2.9e+12", "log10_rate_constant_per_s": {"rev-vdW-DF2": [12.9, 12.9, 12.8], "r²SCAN+rVV10": [13.0, 13.1, 13.1], "optB88-vdW": [12.9, 12.9, 12.8], "RPBE": [13.0, 13.1, 13.0], "range": [0.1, 0.2, 0.3], "range_without_RPBE": [0.1, 0.2, 0.3]}}, "backward": {"rev-vdW-DF2_zero_point_change_to_the_top_eV": -0.06, "rev-vdW-DF2_prefactor_over_the_top_at_300_°C_per_s": "6.1e+11", "log10_rate_constant_per_s": {"rev-vdW-DF2": [5.1, 6.3, 7.1], "r²SCAN+rVV10": [4.4, 5.9, 6.8], "optB88-vdW": [4.8, 6.0, 6.9], "RPBE": [2.4, 4.2, 5.3], "range": [2.7, 2.1, 1.8], "range_without_RPBE": [0.7, 0.4, 0.3]}}}, "in_rev-vdW-DF2": {"apart": {"Ir(cyclo[CH2CHCHCHCHCH])(MeCp)*": "Ir to 5 Ir; C to 1 Ir (×7)", "Ir(MeCp)*": "Ir to 5 Ir", "cyclo[CH2CHCHCHCHCH]*": "C to 1 Ir (×5)"}, "along_the_path": {"before": {"eV_against_the_top_on_the_structures_mesh": -0.32, "parting_Ir1–C19_Å": 2.71, "bonded": "Ir to 5 Ir; C to 1 Ir (×9)"}, "top": {"eV_against_the_top_on_the_structures_mesh": 0.0, "parting_Ir1–C19_Å": 3.25, "bonded": "Ir to 5 Ir; C to 1 Ir (×8)"}, "after": {"eV_against_the_top_on_the_structures_mesh": -0.56, "parting_Ir1–C19_Å": 4.29, "bonded": "Ir to 5 Ir; C to 1 Ir (×8)"}}, "at_the_top": {"bonds_to_the_slab_Å": {"Ir1–Ir(s)": [2.54, 2.54, 2.62, 2.67, 2.69], "C6–Ir(s)": [2.27], "C7–Ir(s)": [2.19], "C9–Ir(s)": [2.21], "C11–Ir(s)": [2.24], "C15–Ir(s)": [2.18], "C17–Ir(s)": [2.14], "C24–Ir(s)": [2.15], "C26–Ir(s)": [2.2]}, "own_bonds_Å": {"C2–C6": 1.5, "C6–C7": 1.44, "C7–C9": 1.49, "C9–C11": 1.44, "Ir1–C13": 2.09, "C6–C13": 1.49, "C11–C13": 1.49, "C15–C17": 1.44, "C17–C19": 1.44, "C19–C21": 1.5, "C21–C24": 1.51, "C15–C26": 1.47, "C24–C26": 1.44}, "bader_charge_e": -0.12, "bader_charges_e": {"Ir1": 0.09, "C2": 0.04, "C6": -0.07, "C7": -0.09, "C9": -0.08, "C11": -0.09, "C13": -0.13, "C15": -0.08, "C17": -0.1, "C19": -0.06, "C21": 0.06, "C24": -0.09, "C26": -0.08}, "work_function_eV": {"clean": 5.53, "with_it": 4.3}, "d_band_centre_of_the_bonded_atoms_when_clean_eV": -2.06, "largest_move_of_a_slab_atom_Å": 0.18, "wavenumbers_cm-1": "104i 81 102 109 117 124 133 141 163 182 189 210 286 319 341 354 370 409 419 483 526 546 576 594 595 636 747 757 788 789 808 818 835 837 850 865 873 892 901 917 919 948 952 970 983 1005 1033 1055 1099 1112 1127 1136 1191 1242 1264 1287 1289 1323 1341 1357 1364 1378 1382 1387 1418 1419 1432 2803 2909 2949 2974 2988 3003 3035 3039 3057 3060 3078 3081 3094 3111", "structure_Å": "Ir1 0.00 0.00 0.71; C2 -1.98 2.16 3.08; H3 -2.85 2.79 2.83; H4 -1.07 2.72 2.80; H5 -1.97 2.02 4.18; C6 -2.05 0.83 2.40; C7 -3.25 0.13 2.04; H8 -4.25 0.51 2.24; C9 -2.97 -1.34 2.03; H10 -3.75 -2.08 2.21; C11 -1.59 -1.52 2.37; H12 -1.16 -2.43 2.79; C13 -0.96 -0.19 2.55; H14 -0.22 -0.04 3.36; C15 5.09 1.84 2.00; H16 5.88 2.55 2.23; C17 3.71 2.23 2.17; H18 3.45 3.23 2.52; C19 2.69 1.22 2.06; H20 1.66 1.57 2.21; C21 3.03 -0.15 2.58; H22 2.28 -0.90 2.29; H23 2.99 -0.08 3.70; C24 4.42 -0.59 2.18; H25 4.74 -1.55 2.59; C26 5.43 0.41 1.96; H27 6.49 0.15 2.08; Ir(s) 0.41 -1.35 -1.40; Ir(s) -0.16 1.42 -1.39; Ir(s) 2.24 0.46 -0.58; Ir(s) -2.46 0.95 0.17; Ir(s) -1.89 -1.81 0.17; Ir(s) 4.17 2.28 0.07; Ir(s) 4.75 -0.47 0.06"}}, "notes": ["Whatever has over nine atoms other than H is in a wider cell than the rest. Each energy is taken against its own cell's clean slab.", "In rev-vdW-DF2, r²SCAN+rVV10, optB88-vdW, RPBE the top lies below the reactants or the products, so the barrier is only the rise to the higher of those."], "doubts": ["Some of these results are doubtful; see the notes after them."], "notes_on_the_results": {"doubts": ["Ir(cyclo[CH2CHCHCHCHCH])(MeCp)* has a ring that lies on the slab, and holds its Ir by only one carbon, so it's well on the way to splitting.", "Ir(cyclo[CH2CHCHCHCHCH])(MeCp)* has a pose 0.35 eV lower in rev-vdW-DF2 that counts as broken, though its Ir–C distance is only 2.71 Å, so its energy depends on where a bond is taken to end."]}, "run_times": ["a search for a fragment's poses with the learned potential PET-MAD (147 atoms): 2,057 s on 16 vCPUs (AMD EPYC).", "a search for a step's saddles with the learned potential PET-MAD (147 atoms): 4,262 s on 16 vCPUs (Intel Xeon).", "rev-vdW-DF2 search for a saddle and its ends in our DFT code, with the learned potential PET-MAD choosing the steps, 4 runs (147 atoms): 958 to 5,694 s each on 16 vCPUs (AMD EPYC, Intel Xeon).", "rev-vdW-DF2 relaxation of a slab in our DFT code (120 atoms): 117 s on 16 vCPUs (AMD EPYC).", "rev-vdW-DF2 single point on a slab in our DFT code, with a search for lower electronic states, 3 runs (120 to 147 atoms): 74 to 962 s each on 16 vCPUs (AMD EPYC, Intel Xeon).", "r²SCAN+rVV10 single point on a slab in our DFT code, with a search for lower electronic states, 2 runs (120 to 147 atoms): 265 to 294 s each on 16 vCPUs (AMD EPYC).", "optB88-vdW single point on a slab in our DFT code, with a search for lower electronic states, 2 runs (120 to 147 atoms): 86 to 106 s each on 16 vCPUs (AMD EPYC).", "RPBE single point on a slab in our DFT code, with a search for lower electronic states, 2 runs (120 to 147 atoms): 81 to 206 s each on 16 vCPUs (AMD EPYC, Intel Xeon).", "searches for saddles and their ends with a learned potential, and not DFT (147 atoms): 52 s on one shared H100.", "rev-vdW-DF2 force constants of an adsorbate by finite differences in our DFT code, 5 runs (147 atoms): 1,348 to 4,789 s each on 16 vCPUs (AMD EPYC, Intel Xeon)."]}